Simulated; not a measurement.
{"formula": "Na3CoO3", "space_group": "P-1", "property": "electric field gradients and quadrupole couplings", "method": {"name": "r²SCAN+U (U = 2.3 eV on Co)", "program": "dft", "known_error": "In our tests on 74 crystals, none a known magnet or with a U, 83 quadrupole couplings lay typically 10% from the measured ones, but small ones can be far off, and in four salts with nearly degenerate d orbitals Fe's Mössbauer splittings were mostly 1.6 to 3 times too large."}, "notes": ["The gradients are for atoms at rest. Vzz is the tensor's principal value of largest size. A coupling is the size of eQVzz/h, for the isotope's tabulated quadrupole moment Q (Stone, IAEA, INDC(NDS)-0833, 2021). A site's number counts its element's sites in the structure's order.", "The gradients are those of the magnetic state, whose order, uneven filling of the orbitals or slight distortion can give a site a gradient or an asymmetry that the structure's symmetry forbids. Where it makes a site's atoms differ, the largest is given. An NQR line leaves out the hyperfine field of that order, which would split it.", "The remaining notes are on the crystal's structure and ground state.", "In our tests on oxides, the gap in r²SCAN with a U missed measured ones by 0.5 eV on average, and was about as often too wide as too narrow.", "r²SCAN+U can choose the wrong magnetic order, or give one to a crystal that really has none."], "caution": "Some of these results are doubtful; see the notes after them.", "values": {"sites": {"Na1": {"Vzz_1e21_V_per_m2": -1.16, "asymmetry": 0.79, "Vzz_axis": "at 25° to its shortest bond (to O)", "isotope": "23Na", "quadrupole_coupling_size_MHz": 2.91, "highest_NQR_line_MHz": 1.6}, "Na2": {"Vzz_1e21_V_per_m2": 1.65, "asymmetry": 0.94, "Vzz_axis": "towards a neighbouring O", "isotope": "23Na", "quadrupole_coupling_size_MHz": 4.16, "highest_NQR_line_MHz": 2.37}, "Na3": {"Vzz_1e21_V_per_m2": 1.27, "asymmetry": 0.46, "Vzz_axis": "at 58° to its shortest bond (to O)", "isotope": "23Na", "quadrupole_coupling_size_MHz": 3.2, "highest_NQR_line_MHz": 1.65}, "Co": {"Vzz_1e21_V_per_m2": -8.21, "asymmetry": 0.98, "isotope": "59Co", "quadrupole_coupling_size_MHz": 83.3, "highest_NQR_line_MHz": 16.0}, "O1": {"Vzz_1e21_V_per_m2": 3.08, "asymmetry": 0.71, "isotope": "17O", "quadrupole_coupling_size_MHz": 1.9, "highest_NQR_line_MHz": 0.528}, "O2": {"Vzz_1e21_V_per_m2": 2.49, "asymmetry": 0.31, "isotope": "17O", "quadrupole_coupling_size_MHz": 1.54, "highest_NQR_line_MHz": 0.454}, "O3": {"Vzz_1e21_V_per_m2": 2.57, "asymmetry": 0.46, "isotope": "17O", "quadrupole_coupling_size_MHz": 1.59, "highest_NQR_line_MHz": 0.46}}}, "structure": {"cell": {"a": 5.69, "b": 5.878, "c": 6.325, "alpha": 64.38, "beta": 89.37, "gamma": 85.55}, "sites": [["Na", "2i", 0.0632, 0.245, 0.2561], ["Na", "2i", 0.357, 0.7293, 0.0201], ["Na", "2i", 0.4385, 0.7315, 0.5549], ["Co", "2i", 0.1404, 0.3086, 0.6905], ["O", "2i", 0.1945, 0.5758, 0.374], ["O", "2i", 0.2421, 0.0292, 0.6554], ["O", "2i", 0.2534, 0.4069, 0.8999]], "relaxed_in": "r²SCAN+U (U = 2.3 eV on Co)", "starting_structure": "a measured one from the Crystallography Open Database"}, "ground_state": {"method": "r²SCAN+U", "program": "dft", "energy_above_hull_meV_per_atom": 0, "magnetic_order": "antiferromagnetic"}, "notes_on_the_results": {"notes": ["Where the asymmetry is near 1, Vzz's sign and axis say little.", "The remaining notes are on the crystal's structure and ground state.", "Learned potentials relaxed some other structures of this formula and put them higher, and DFT didn't calculate them, so one may still be lower.", "The electrons with a U may settle in several states, and this is the lowest that a search found in this cell."]}, "run_times": {"this_property": ["r²SCAN+U single point with electric field gradients (28 atoms, 120 k-points, spin-polarised): 45 s on 16 vCPUs (AMD EPYC)."]}}